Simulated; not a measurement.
{"material": "amorphous Sr₀.₈Ga₀.₂O₁.₁ on 4H-SiC", "family": "amorphous insulators on GaN and silicon carbide", "design": {"channel": "4H-SiC", "host": "Sr", "guest": "Ga", "share": 0.2, "nitrogen": 0}, "what": "one cell of amorphous Sr₀.₈Ga₀.₂O₁.₁", "formula": "Ga10Sr40O55", "method": "Quenched from the melt with the learned potential PET-MAD, which also gave the vibrations, and relaxed with its cell in r²SCAN (our DFT code). The gap with vibrations is from one snapshot, so its difference from the gap at rest is noisy. A gap is at Γ. It passes over one filled level for every 20 anions, and up to as many empty ones that are spread over fewer than ten atoms. Our DFT code is version 0.2.0, and VASP is version 6.6.1, in our patched build r10. PET-MAD gives forces in two ways, as the gradient of its energy and by a quicker direct prediction, which needn't agree with it. This cell was quenched with the gradient, and the glasses in the method's own check against measurements with the direct forces. The optical permittivity is from r²SCAN in VASP.", "check_against_measurements": {"summary": "Barriers for holes were compared with 18 photoemission values from three groups, mostly of simple oxides on GaN. A change of insulator within one group's values was 0.63 eV off, against 1.03 eV for predicting no change, but among the metal oxides alone it was hardly better than predicting no change. Barriers for electrons failed the same check (1.6 eV off, no better than no change), and oxynitrides, the interface's own dipole and the other properties are unchecked.", "properties": {"barrier for holes": {"bar": "missed, with an error in a change of 0.63 eV, where 0.5 was allowed and predicting no change gives 1.03", "least_change_taken_as_resolved": "0.65 eV"}}, "failed": {"barrier for electrons": "an error in a change of 1.63 eV, against a bar of 0.50 and 1.60 for predicting no change"}}, "known_limit": "Against 12 measured cases on GaN and SiC, ten of this method's conduction edges were within about 0.8 eV, as often high as low. MgO's was about 3 eV too low, and that of an oxide of Al and Ti 1.5 eV too high. So a change in the barrier for electrons between insulators was no better than predicting none.", "caveats": ["By our own rule, a cell is partly crystallised if its cations' strongest Bragg peak is over half a perfect crystal's. Glassy ones have 0.15 to 0.4 of it, and some lie between.", "The hybrid's gaps of these glasses can miss those of real films by about 2 eV either way. Silica's is 9.9 eV against a measured 8.9 (Afanas'ev and Stesmans, 2000), and MgO's barriers on GaN are 2.3 eV for holes and 0.1 for electrons, against a measured 1.2 and 2.8 (Supardan and colleagues, 2019)."], "quench_ps": 13.8, "partly_crystallised": false, "density_g_cm3": 4.399, "optical_permittivity_zz": 3.235, "gap_ev": {"r2scan": 2.917, "hse06": 3.867, "dielectric_dependent_pbe0": 5.108, "dielectric_dependent_pbe0_with_vibrations": 4.948}, "cations": {"Ga": {"anions_around": 4.0, "median_bond_angstrom": 1.857}, "Sr": {"anions_around": 5.425, "median_bond_angstrom": 2.52}}, "largest_force_left_ev_angstrom": 0.035, "structure_from_learned_potential": {"lattice_angstrom": [[12.436, 0.0, 0.0], [0.0, 12.436, 0.0], [0.0, 0.0, 12.436]], "sites_fractional": [["O", 0.3584, 0.4415, 0.9239], ["Ga", 0.107, 0.5768, 0.0173], ["Sr", 0.5764, 0.3376, 0.5232], ["Sr", 0.233, 0.904, 0.5865], ["Ga", 0.553, 0.9692, 0.7416], ["Sr", 0.2993, 0.9325, 0.1808], ["O", 0.6922, 0.6416, 0.2772], ["O", 0.5715, 0.3182, 0.7153], ["O", 0.867, 0.1204, 0.211], ["O", 0.1143, 0.0184, 0.1955], ["O", 0.4017, 0.4097, 0.1516], ["O", 0.4462, 0.443, 0.4314], ["Sr", 0.7193, 0.1127, 0.3413], ["Sr", 0.8129, 0.9364, 0.1367], ["O", 0.3297, 0.663, 0.6748], ["Sr", 0.5396, 0.4733, 0.8403], ["Ga", 0.9337, 0.2499, 0.231], ["Sr", 0.7912, 0.4326, 0.3725], ["Ga", 0.6179, 0.7151, 0.8988], ["Sr", 0.0062, 0.4576, 0.5505], ["O", 0.2065, 0.9413, 0.0049], ["O", 0.3668, 0.8368, 0.4503], ["O", 0.9738, 0.9591, 0.0118], ["O", 0.858, 0.3761, 0.1924], ["O", 0.0694, 0.2624, 0.1774], ["Ga", 0.3063, 0.7442, 0.3535], ["Sr", 0.7027, 0.2927, 0.1057], ["O", 0.692, 0.0161, 0.758], ["O", 0.097, 0.1563, 0.9551], ["Sr", 0.1852, 0.3248, 0.0387], ["O", 0.0852, 0.4675, 0.9167], ["O", 0.7526, 0.2651, 0.4858], ["Sr", 0.0025, 0.9819, 0.3537], ["Sr", 0.563, 0.6002, 0.4143], ["O", 0.1723, 0.5167, 0.137], ["Sr", 0.8592, 0.6194, 0.192], ["O", 0.7, 0.4947, 0.5308], ["Sr", 0.2792, 0.0977, 0.8758], ["Sr", 0.773, 0.3559, 0.6758], ["O", 0.9362, 0.7461, 0.7603], ["O", 0.636, 0.7407, 0.5271], ["Sr", 0.4761, 0.7766, 0.6159], ["O", 0.3725, 0.0878, 0.2657], ["Sr", 0.4296, 0.1651, 0.6751], ["Sr", 0.192, 0.1611, 0.314], ["O", 0.1185, 0.7371, 0.5804], ["O", 0.407, 0.6822, 0.2604], ["O", 0.4844, 0.059, 0.842], ["O", 0.2458, 0.2134, 0.6988], ["Sr", 0.6233, 0.9498, 0.9521], ["Sr", 0.073, 0.8082, 0.1206], ["O", 0.5485, 0.827, 0.8048], ["O", 0.2215, 0.3463, 0.3694], ["O", 0.9065, 0.4884, 0.709], ["Sr", 0.2399, 0.5409, 0.8079], ["Sr", 0.7663, 0.6448, 0.6318], ["Sr", 0.0705, 0.4287, 0.2789], ["Sr", 0.5662, 0.768, 0.1641], ["Sr", 0.4603, 0.0113, 0.4221], ["Sr", 0.8877, 0.6022, 0.8683], ["O", 0.1889, 0.7942, 0.2774], ["O", 0.4416, 0.1979, 0.4891], ["Sr", 0.4328, 0.2778, 0.3051], ["O", 0.4953, 0.6603, 0.9603], ["O", 0.1501, 0.0412, 0.464], ["O", 0.6996, 0.7818, 0.0078], ["O", 0.4641, 0.9112, 0.0685], ["Sr", 0.3573, 0.5864, 0.0676], ["O", 0.9802, 0.6493, 0.042], ["O", 0.7044, 0.1049, 0.0254], ["Ga", 0.8911, 0.214, 0.4925], ["Sr", 0.8947, 0.1425, 0.9826], ["Sr", 0.0055, 0.3366, 0.7995], ["Sr", 0.498, 0.1025, 0.115], ["O", 0.1788, 0.4934, 0.6211], ["O", 0.2516, 0.929, 0.7742], ["O", 0.9621, 0.2663, 0.613], ["Sr", 0.0952, 0.1182, 0.6263], ["O", 0.8965, 0.7983, 0.5251], ["O", 0.4802, 0.9743, 0.6155], ["O", 0.9568, 0.2865, 0.3793], ["O", 0.2063, 0.6782, 0.9587], ["O", 0.8758, 0.0679, 0.4785], ["Sr", 0.0819, 0.871, 0.8527], ["Ga", 0.0995, 0.0388, 0.0502], ["Ga", 0.9943, 0.7962, 0.6369], ["Sr", 0.3594, 0.8302, 0.907], ["O", 0.95, 0.5498, 0.3753], ["O", 0.238, 0.6285, 0.4292], ["O", 0.568, 0.3361, 0.9761], ["O", 0.8331, 0.2704, 0.8531], ["O", 0.6022, 0.2241, 0.2454], ["O", 0.6653, 0.9338, 0.2767], ["Sr", 0.2948, 0.3496, 0.5418], ["Ga", 0.2266, 0.6282, 0.5778], ["O", 0.6882, 0.6137, 0.817], ["O", 0.9219, 0.8093, 0.2549], ["Ga", 0.4266, 0.3442, 0.0201], ["Sr", 0.0439, 0.7144, 0.395], ["Sr", 0.3183, 0.5019, 0.3029], ["Sr", 0.8288, 0.9649, 0.6354], ["Sr", 0.6455, 0.1955, 0.8522], ["Sr", 0.754, 0.7981, 0.3855], ["O", 0.022, 0.9405, 0.6742], ["O", 0.3553, 0.2143, 0.0235]]}, "structure_after_r2scan": {"lattice_angstrom": [[12.3, 0.269, -0.177], [0.269, 12.354, 0.18], [-0.177, 0.18, 12.637]], "sites_fractional": [["O", 0.3604, 0.4434, 0.9138], ["Ga", 0.1075, 0.581, 0.0074], ["Sr", 0.58, 0.333, 0.517], ["Sr", 0.2508, 0.88, 0.6158], ["Ga", 0.5469, 0.9801, 0.7433], ["Sr", 0.3, 0.9279, 0.192], ["O", 0.6906, 0.6425, 0.2872], ["O", 0.5677, 0.3195, 0.7089], ["O", 0.8437, 0.1462, 0.2056], ["O", 0.1055, 0.0206, 0.2048], ["O", 0.4135, 0.4159, 0.139], ["O", 0.456, 0.4473, 0.4071], ["Sr", 0.7124, 0.1058, 0.3468], ["Sr", 0.8224, 0.9636, 0.1479], ["O", 0.3324, 0.6743, 0.671], ["Sr", 0.5423, 0.4766, 0.8273], ["Ga", 0.9271, 0.2585, 0.237], ["Sr", 0.7824, 0.459, 0.3692], ["Ga", 0.6196, 0.7108, 0.8944], ["Sr", 0.0223, 0.4246, 0.5485], ["O", 0.2049, 0.9299, 0.0222], ["O", 0.3736, 0.8248, 0.4632], ["O", 0.9722, 0.9625, 0.0177], ["O", 0.8482, 0.389, 0.203], ["O", 0.0542, 0.2735, 0.166], ["Ga", 0.301, 0.7479, 0.3661], ["Sr", 0.6961, 0.2902, 0.1182], ["O", 0.6874, 0.0217, 0.7426], ["O", 0.1012, 0.1568, 0.9683], ["Sr", 0.1892, 0.3263, 0.0431], ["O", 0.0862, 0.4669, 0.9143], ["O", 0.7614, 0.2617, 0.4727], ["Sr", 0.0436, 0.9574, 0.3767], ["Sr", 0.5552, 0.6125, 0.4215], ["O", 0.1782, 0.5277, 0.1297], ["Sr", 0.8175, 0.655, 0.1433], ["O", 0.6884, 0.4949, 0.5323], ["Sr", 0.28, 0.0954, 0.8938], ["Sr", 0.7853, 0.3396, 0.6696], ["O", 0.9688, 0.7179, 0.7629], ["O", 0.6467, 0.7472, 0.5276], ["Sr", 0.4947, 0.7777, 0.6253], ["O", 0.3584, 0.0932, 0.2672], ["Sr", 0.4097, 0.193, 0.6911], ["Sr", 0.1712, 0.1765, 0.3124], ["O", 0.1244, 0.7409, 0.5667], ["O", 0.3921, 0.7096, 0.254], ["O", 0.4854, 0.0701, 0.8432], ["O", 0.2173, 0.2181, 0.7397], ["Sr", 0.625, 0.9461, 0.9568], ["Sr", 0.0697, 0.8006, 0.1313], ["O", 0.5538, 0.8356, 0.8104], ["O", 0.2233, 0.3622, 0.3384], ["O", 0.9163, 0.4693, 0.6965], ["Sr", 0.2327, 0.5455, 0.8005], ["Sr", 0.7785, 0.6327, 0.6264], ["Sr", 0.0552, 0.4452, 0.2558], ["Sr", 0.5619, 0.7834, 0.1788], ["Sr", 0.3884, 0.033, 0.4506], ["Sr", 0.9015, 0.5721, 0.8576], ["O", 0.1728, 0.8061, 0.3035], ["O", 0.4174, 0.2199, 0.5014], ["Sr", 0.4232, 0.2829, 0.2943], ["O", 0.4904, 0.655, 0.9323], ["O", 0.1872, 0.0372, 0.4792], ["O", 0.6903, 0.7612, 0.0174], ["O", 0.4607, 0.9137, 0.0657], ["Sr", 0.3643, 0.5863, 0.0459], ["O", 0.977, 0.649, 0.0372], ["O", 0.7062, 0.1018, 0.0236], ["Ga", 0.8998, 0.1978, 0.4832], ["Sr", 0.9001, 0.1616, 0.996], ["Sr", 0.0331, 0.3115, 0.7989], ["Sr", 0.4989, 0.0958, 0.1274], ["O", 0.188, 0.4963, 0.6176], ["O", 0.2374, 0.936, 0.79], ["O", 0.9643, 0.2381, 0.6104], ["Sr", 0.1085, 0.097, 0.6423], ["O", 0.8973, 0.7833, 0.5304], ["O", 0.4529, 0.9761, 0.6304], ["O", 0.9835, 0.2595, 0.3781], ["O", 0.2023, 0.6809, 0.9471], ["O", 0.883, 0.0508, 0.4645], ["Sr", 0.0743, 0.8613, 0.8642], ["Ga", 0.0989, 0.034, 0.0585], ["Ga", 0.0017, 0.7831, 0.6393], ["Sr", 0.3597, 0.8309, 0.9122], ["O", 0.9572, 0.5287, 0.3978], ["O", 0.2535, 0.6172, 0.4293], ["O", 0.5766, 0.3403, 0.9684], ["O", 0.8446, 0.2661, 0.8465], ["O", 0.5922, 0.2165, 0.2471], ["O", 0.6679, 0.9314, 0.2589], ["Sr", 0.3052, 0.3855, 0.5051], ["Ga", 0.2333, 0.6297, 0.5731], ["O", 0.6967, 0.6147, 0.8128], ["O", 0.9165, 0.7983, 0.2501], ["Ga", 0.4349, 0.3459, 0.0116], ["Sr", 0.0306, 0.6969, 0.3991], ["Sr", 0.3211, 0.5196, 0.2756], ["Sr", 0.8251, 0.9603, 0.6256], ["Sr", 0.6518, 0.1958, 0.8512], ["Sr", 0.7584, 0.7985, 0.3833], ["O", 0.0157, 0.9274, 0.676], ["O", 0.364, 0.2187, 0.0275]]}, "run_times": ["r²SCAN and HSE06 on the channel's crystal in our DFT code (8 atoms): 8 s on 16 vCPUs (Intel Xeon).", "melt and quench of the insulator on the channel with PET-MAD, 10 runs (285 atoms): 1,102 to 1,656 s each on 16 vCPUs (AMD EPYC).", "r²SCAN relaxation of the stack in our DFT code, 10 runs (381 atoms): 275 to 847 s each on 16 vCPUs (AMD EPYC, Intel Xeon).", "melt, quench and vibrations of the glass with PET-MAD, on its energy's gradient, 6 runs (105 atoms): 2,584 to 2,946 s each on 4 vCPUs (AMD EPYC).", "r²SCAN relaxation of the glass in our DFT code, 6 runs (105 atoms): 150 to 628 s each on 16 vCPUs (AMD EPYC, Intel Xeon).", "levels of the glass in our DFT code, once with HSE06 and twice with dielectric-dependent PBE0, 6 runs (105 atoms): 450 to 543 s each on 16 vCPUs (AMD EPYC, Intel Xeon)."]}